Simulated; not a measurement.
{"formula": "Hf2TiAgN", "space_group": "P4/mmm", "property": "electric field gradients and quadrupole couplings", "method": {"name": "r²SCAN", "program": "dft", "known_error": "In our tests on 74 crystals, none a known magnet or with a U, 83 quadrupole couplings lay typically 10% from the measured ones, but small ones can be far off, and in four salts with nearly degenerate d orbitals Fe's Mössbauer splittings were mostly 1.6 to 3 times too large."}, "notes": ["The gradients are for atoms at rest. Vzz is the tensor's principal value of largest size. A coupling is the size of eQVzz/h, for the isotope's tabulated quadrupole moment Q (Stone, IAEA, INDC(NDS)-0833, 2021).", "Spin–orbit coupling is left out, which can move the gradients at and beside Hf. In our tests it moved some heavy elements' by next to nothing, and Bi's in Bi₂Se₃ by over half.", "The gradients are those of the magnetic state, whose order, uneven filling of the orbitals or slight distortion can give a site a gradient or an asymmetry that the structure's symmetry forbids. Where it makes a site's atoms differ, the largest is given. An NQR line leaves out the hyperfine field of that order, which would split it.", "The remaining notes are on the crystal's structure and ground state.", "r²SCAN can give a metal moments that are too large, or that the real one lacks, and can choose the wrong order."], "caution": "Some of these results are doubtful; see the notes after them.", "values": {"sites": {"Hf": {"Vzz_1e21_V_per_m2": -27.8, "asymmetry": 0.02, "isotope": "177Hf", "quadrupole_coupling_size_MHz": 2266, "highest_NQR_line_MHz": 486}, "Ti": {"Vzz_1e21_V_per_m2": -8.24, "asymmetry": 0.02, "isotope": "49Ti", "quadrupole_coupling_size_MHz": 49.2, "highest_NQR_line_MHz": 10.5}, "Ag": {"Vzz_1e21_V_per_m2": -2.56, "asymmetry": 0.28}, "N": {"Vzz_1e21_V_per_m2": -0.89, "asymmetry": 0.04, "Vzz_axis": "along c (towards a neighbouring Ti)", "isotope": "14N", "quadrupole_coupling_size_MHz": 0.439, "highest_NQR_line_MHz": 0.333}}}, "structure": {"cell": {"a": 4.427, "c": 4.109}, "sites": [["Hf", "2e", 0, 0.5, 0.5], ["Ti", "1a", 0, 0, 0], ["Ag", "1c", 0.5, 0.5, 0], ["N", "1b", 0, 0, 0.5]], "relaxed_in": "r²SCAN", "starting_structure": "a calculated one from the Alexandria database"}, "ground_state": {"method": "r²SCAN", "program": "dft", "energy_above_hull_meV_per_atom": 75, "magnetic_order": "antiferromagnetic"}, "notes_on_the_results": {"notes": ["By Löwdin's projections, N's p orbital along the axis of Vzz holds 1.43 electrons, and the two across it 1.41 each on average. These counts move charge from anions to cations, so they compare only between sites with like neighbours, and to about 0.03 electron. In our tests an imbalance of under 0.2 electron followed the gradient poorly.", "At Hf, Ti and Ag, a coarser mesh of k-points may change the gradient by up to a quarter, or by 0.04 × 10²¹ V/m² where it is small."]}, "run_times": {"this_property": ["r²SCAN single point with electric field gradients, 2 runs (10 atoms, spin-polarised): 41 s (1,100 k-points) and 1.8 min (2,520 k-points) on 16 vCPUs (Intel Xeon).", "r²SCAN single point (10 atoms, 512 k-points, spin-polarised): 39 s on 16 vCPUs (Intel Xeon).", "Together these used 50 vCPU-minutes."]}}